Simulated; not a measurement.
{"formula": "CaGe3", "space_group": "I4/mmm", "property": "phonon-limited electrical resistivity", "method": {"name": "Harmonic phonons and their coupling to the electrons by linear response in r²SCAN, without spin–orbit coupling, and then the Boltzmann equation, whose result our own script scales to the converged plasma energy", "program": "dft", "known_error": "In our tests it gave 0.35 to 1.6 times the measured resistivities of 37 compounds, and typically 0.85 times."}, "notes": ["The mesh of phonons stands for a supercell 15 Å wide. The electrons' smearing of 0.4 eV, with which the phonons were calculated, can hide a weak charge-density wave. For the sums over the Fermi surface, the phonons and their coupling were interpolated onto a much denser mesh.", "The resistivity that is given without an axis is the inverse of the conductivity's mean over directions, the mean free path is a mean too, and the plasma energy a root mean square.", "In our tests on 20 superconductors, λ in r²SCAN was typically 1.5 times the value inferred from experiment."], "caution": "Some of these results are doubtful; see the notes after them.", "values": {"resistivity_300K_microohm_cm": 52, "resistivity_by_axis_300K_microohm_cm": {"a": 43, "c": 96}, "resistivity_rise_300K_percent_per_K": 0.35, "resistivity_77K_microohm_cm": 10, "resistivity_of_8nm_wire_along_best_of_three_axes_300K_microohm_cm": 52, "current_weighted_mean_free_path_300K_nm": 3.4, "drude_lifetime_300K_fs": 4.1, "electronic_thermal_conductivity_by_wiedemann_franz_300K_W_per_m_K": 14, "plasma_energy_eV": 4.8, "plasma_energy_by_axis_eV": {"a": 5.3, "c": 3.6}, "root_mean_square_fermi_speed_1e6_m_per_s": 0.72, "states_of_both_spins_at_fermi_level_per_eV_per_atom": 0.35, "electron_phonon_coupling_lambda": 0.98, "transport_electron_phonon_coupling": 1.03, "phonon_energy_below_which_half_of_the_transport_coupling_lies_meV": 10, "phonon_energy_below_which_half_of_the_resistivity_at_77K_lies_meV": 8.9}, "measured": ["Measured: electron–phonon coupling constant 0.72 (by McMillan's formula, McMillan formula)."], "structure": {"cell": {"a": 7.673, "c": 11.296}, "sites": [["Ca", "4d", 0, 0.5, 0.25], ["Ca", "4e", 0, 0, 0.1671], ["Ge", "8i", 0.3337, 0, 0], ["Ge", "16m", 0.1822, 0.1822, 0.3862]], "relaxed_in": "r²SCAN", "starting_structure": "a calculated one from the Materials Project"}, "ground_state": {"method": "r²SCAN", "program": "dft", "energy_above_hull_meV_per_atom": 164, "magnetic_order": "none"}, "notes_on_the_results": {"notes": ["Those differ slightly, which adds to the error of any difference between the runs, and can by itself fail a check.", "In μΩ cm, the resistivity is 1207 times the transport coupling, λ_tr, over the square of the plasma energy in eV, times 0.98 for how fully 300 K excites the phonons, and times 0.98 for the rest: the current favours the states that scatter least, and the bands change within kT of the Fermi level. The rise with temperature and the value at 77 K are by Ziman's formula, which at 77 K lay 10 to 80% above the full Boltzmann equation in our tests.", "The wire is a square one along a, the best of three directions at right angles, whose walls scatter every electron diffusely. Wires in other directions may differ: in our two tests on cubic metals, they gave up to 7% more in NiAl, and about twice as much in ReO₃.", "The mean free path isn't scaled to the converged plasma energy, and its convergence with the mesh for the Fermi surface wasn't checked. With an eighth of the points on the mesh for the Fermi surface, the resistivity comes out 1% lower, and changes by up to 2% along single directions, and the wire's differs by 1%. The full mesh's density of states is within 3% of the converged one. There were 2 runs, in which the phonons' mesh, the k-points and the Fermi surface's mesh stood for supercells of the following widths. At 11, 34 and 90 Å, the softest phonons depended much on their interpolation, and λ was 1.05. The run at 15, 31 and 92 Å gave this result.", "The remaining notes are on the crystal's structure and ground state.", "Learned potentials relaxed some other structures of this formula and put them higher, and DFT didn't calculate them, so one may still be lower."]}, "run_times": {"this_property": ["r²SCAN single point, 2 runs (16 atoms): 5 s (3×3×3 k-mesh) and 36 s (7×7×7 k-mesh) on 4 vCPUs.", "r²SCAN relaxation, 2 runs (16 atoms, 5 steps): 10 s (5×5×5 k-mesh) and 11 s (7×7×7 k-mesh) on 16 vCPUs (AMD EPYC).", "r²SCAN DFPT electron–phonon coupling with its ground state, Boltzmann resistivity and Eliashberg equations (16 atoms, 243 k-points, 9-point q-mesh, 4,608-point fine k- and q-mesh): 11 h on 60 vCPUs (AMD EPYC).", "r²SCAN DFPT electron–phonon coupling with its ground state, Boltzmann resistivity and Eliashberg equations (16 atoms, 4×4×4 k-mesh, 2×2×2 q-mesh, 12×12×12 fine k- and q-mesh): 15 min on 60 vCPUs (AMD EPYC).", "Together these used 656 vCPU-hours."]}}